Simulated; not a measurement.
{"formula": "Ba2SrNp3N8", "space_group": "R3m", "property": "effective masses", "method": {"name": "r²SCAN without spin–orbit coupling or phonons, as the bare bands' conductivity masses, averaged over each edge's carriers at 300 K", "program": "The DFT code and BoltzTraP2 26.3.1"}, "notes": ["A carrier's mass is the harmonic mean over directions.", "The distance to the next band is the least at one k-point, among the states within 0.1 eV of the edge.", "The masses are averaged over magnetic domains.", "A density-of-states mass is that of one band with both spins which would hold as many carriers.", "The moments are held in their order, which a real crystal may have lost at 300 K. Another order, even of nearly the same energy, can halve or double a heavy mass.", "In reality an actinide's 5f bands are much changed by spin–orbit coupling and by correlation, which are left out, so the figures for any edge that is made of them are only a rough guide.", "Coordinates of k are in the reciprocal axes of the conventional cell.", "The remaining notes are on the crystal's structure and ground state.", "A partly filled 5f shell has several states in r²SCAN, and a calculation can end in one that is up to 0.1 eV per atom above the lowest, with another gap and another ranking of the magnetic orders.", "The ground state's moments on neptunium are the spins alone, without the orbital moments that spin–orbit coupling brings. The real moments on neptunium, and their order, may be quite different, or they may vanish.", "r²SCAN puts the filled 5f levels of neptunium too high and the empty ones too low, so the real gap may be much wider than r²SCAN's.", "With spin–orbit coupling a gap in r²SCAN is usually too narrow, so it needn't be nearer the real one than the gap without.", "r²SCAN can choose the wrong magnetic order, or give one to a crystal that really has none."], "caution": "Some of these results are doubtful; see the notes after them.", "values": {"electron_mass_mₑ": 4.4, "electron_masses_by_direction_mₑ": {"in the ab plane": 3.1, "along c": 34}, "electron_density_of_states_mass_mₑ": 4.0, "effective_density_of_conduction_states_at_300_K_per_cm3": 2e+20, "conduction_bottom_at": "zone-boundary point k = (0, 0.5, 1)", "distance_to_the_next_conduction_band_of_its_spin_eV": 0.0, "distance_to_the_conduction_bottom_of_the_other_spin_eV": 0.16, "hole_mass_mₑ": 11, "hole_masses_by_direction_mₑ": {"in the ab plane": 25, "along c": 5.5}, "hole_density_of_states_mass_mₑ": 14, "effective_density_of_valence_states_at_300_K_per_cm3": 1.4e+21, "valence_top_at": "near k = (0.22, 0.33, 0.89)", "distance_to_the_next_valence_band_of_its_spin_eV": 0.0, "distance_to_the_valence_top_of_the_other_spin_eV": 0.02}, "structure": {"cell": {"a": 6.98, "c": 18.826}, "sites": [["Ba", "3a", 0, 0, 0], ["Ba", "3a", 0, 0, 0.3812], ["Sr", "3a", 0, 0, 0.5976], ["Np", "9b", 0.1666, 0.8334, 0.8333], ["N", "3a", 0, 0, 0.2241], ["N", "3a", 0, 0, 0.7754], ["N", "9b", 0.1413, 0.8587, 0.1129], ["N", "9b", 0.1928, 0.8072, 0.5551]], "relaxed_in": "r²SCAN", "starting_structure": "a calculated one from the Alexandria database"}, "ground_state": {"method": "r²SCAN", "program": "dft", "energy_above_hull_meV_per_atom": 79, "magnetic_order": "ferrimagnetic", "kind_of_order_is_decided_in_this_method": false}, "notes_on_the_results": {"notes": ["HSE06 puts the conduction bottom at zone-boundary point k = (0, 0, 1.5), so the electrons' masses may differ from these.", "HSE06 puts the valence top at zone-boundary point k = (0, 0.5, 1), so the holes' masses may differ from these.", "The remaining notes are on the crystal's structure and ground state.", "The magnetic order is undecided, since the lowest states are too close to rank with confidence."], "on_the_method": {"known_error": "We have no test on magnets or on bands as narrow as its electrons' and holes', whose masses depend strongly on the functional, and whose real carriers often hop as small polarons."}}, "run_times": {"this_property": ["r²SCAN single point with band energies, 6 runs (14 atoms, 162 k-points, spin-polarised): from 39 s (bands at 1 k-point) to 5.6 min (bands at 320 k-points) on 16 vCPUs, summing to 17 min.", "BoltzTraP2, band interpolation and Boltzmann transport (14 atoms, 15 bands, 592 irreducible k-points): 11 s on 4 vCPUs (AMD EPYC).", "Together these used 4.7 vCPU-hours."]}}